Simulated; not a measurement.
{"formula": "AgFeS2", "space_group": "I-42d", "property": "surface energy and band edges", "of": {"face": "(1 0 0)", "termination": "half a plane of Ag2Fe2, with S at 1.16 Å beneath it as cut"}, "method": {"name": "r²SCAN on a slab, with HSE06 for the band edges that are marked so", "program": "dft"}, "notes": ["The cut leaves half of one plane on each side, and a face that ends in a whole plane can have very different values.", "The cut breaks 6.8 Ag–S (2.54 Å) and 6.8 Fe–S (2.24 Å) bonds per nm², for the two new faces together.", "The slab is bare and stoichiometric. A learned potential (PET-OMat) chose its cut and starting positions, from which r²SCAN relaxed it, with its middle held.", "The remaining notes are on the crystal's structure and ground state.", "r²SCAN's large moments can open a gap in a chalcogenide or pnictide of Fe, Co or Ni that is really a metal, as FeSe is, though a real gap may also be over twice as wide.", "r²SCAN can choose the wrong magnetic order, or give one to a crystal that really has none."], "caution": "Some of these results are doubtful; see the notes after them.", "values": {"surface_energy_J_per_m2": null, "ionisation_energy_eV": null, "electron_affinity_eV": null}, "structure": {"cell": {"a": 5.653, "c": 10.398}, "sites": [["Ag", "4a", 0, 0, 0], ["Fe", "4b", 0, 0, 0.5], ["S", "8d", 0.2947, 0.25, 0.125]], "relaxed_in": "r²SCAN", "starting_structure": "a measured one from the Crystallography Open Database", "slab": {"atoms": 48, "thickness_A": 17.0, "surface_cell": {"a": 5.65, "b": 10.4, "gamma": 90.0}}}, "ground_state": {"method": "r²SCAN", "program": "dft", "energy_above_hull_meV_per_atom": 0, "magnetic_order": "antiferromagnetic"}, "notes_on_the_results": {"notes": ["The slab, or the cell that it's set against, may not have kept the crystal's state of spins and orbitals, since the slab has under a quarter of that cell's gap. So its figures are unreliable, and none is given as a value."], "on_the_method": {"known_error": "None applies, since it gives no value."}}, "run_times": {"this_property": ["The learned potential PET-OMat, first guess at the structure, which DFT may not use (8 atoms): 7 s on 4 vCPUs (Intel Xeon).", "The learned potential PET-OMat, screening and relaxations of candidate slabs, 3 runs (at most 96 atoms): from 69 s (1 face) to 8.7 min (13 faces) on 16 vCPUs (AMD EPYC), summing to 11 min.", "r²SCAN relaxation in a fixed cell, 8 runs (spin-polarised, cell with vacuum): from 47 s (24 atoms, 16 k-points, 6 steps) to 4.7 min (80 atoms, 8 k-points, 6 steps) on 16 vCPUs, summing to 15 min.", "r²SCAN relaxation in a fixed cell (24 atoms, 16 k-points, spin-polarised, cell with vacuum, 5 steps): 1.8 min on 4 vCPUs (Intel Xeon 6975P-C).", "r²SCAN single point, 8 runs (spin-polarised): from 35 s (8 atoms, 180 k-points) to 6.5 min (32 atoms, 15 k-points, cell with vacuum) on 4 vCPUs, summing to 26 min.", "r²SCAN single point, 12 runs (spin-polarised, cell with vacuum): from 14 s (24 atoms, 9 k-points) to 3.4 min (32 atoms, 100 k-points) on 16 vCPUs (AMD EPYC), summing to 16 min.", "r²SCAN single point with band energies, 3 runs (spin-polarised, cell with vacuum): from 1.9 min (40 atoms, 25 k-points, bands at 29 k-points) to 7.5 min (80 atoms, 15 k-points, bands at 22 k-points) on 16 vCPUs (AMD EPYC), summing to 12 min.", "r²SCAN single point with band energies, 2 runs (8 atoms, bands at 1 k-point, spin-polarised): 11 s (75 k-points) and 14 s (5×5×5 k-mesh) on 4 vCPUs (AMD EPYC).", "HSE06 single point with band energies (8 atoms, 75 k-points, bands at 5 k-points, spin-polarised): 34 s on 16 vCPUs (AMD EPYC).", "HSE06 single point, 4 runs (spin-polarised, cell with vacuum): from 85 s (24 atoms, 9 k-points) to 5.4 min (48 atoms, 6 k-points) on 16 vCPUs (AMD EPYC), summing to 15 min.", "Together these used 20 vCPU-hours.", "These runs were for 4 cuts of its faces together."]}}